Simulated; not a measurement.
{"formula": "Y8CoAu2", "space_group": "C2/m", "property": "orbital make-up of the electronic states", "method": {"name": "r²SCAN, with Löwdin's projections of the states", "program": "our DFT code", "known_error": "In our tests on 61 crystals, our DFT code and VASP agreed within 0.05 eV on a centre and 1 point on a share nine times in ten, but another choice of orbitals often changes a share by 10 to 60% of itself, and typically moves a centre by 0.1 eV, or by 0.3 for an early metal's d and 0.7 for a metal's p."}, "notes": ["Our DFT code projects the states on free atoms' orbitals, made orthogonal by Löwdin's method, and our own script averages over energy, so counts and shares are approximate.", "A shell's centre is the mean energy of the middle 80% of its filled states, over all its element's atoms, and its marks are the means around their 10% and 90% points. Its count includes its share of the bonds, so a formally empty shell has one too.", "Energies are from the Fermi level, and states are counted down to −12 eV, or −17 for Y 4d. A shell may have gaps between its marks, so its centre is a mean and needn't be a level. Weight in a distant band can pull a mark far out, and the centre too.", "Densities of states are of both spins, and are converged to about 5%, except beside narrow peaks and in dips. Those at the Fermi level are averaged over about 0.1 eV, so beside a steep edge they take in its tail.", "The rest of the states lies in shells that aren't named, such as most elements' outer s, or in no orbital, as between the atoms. Most metals' empty p shells aren't projected on, so their neighbours' counts and shares take in part of that weight.", "The d shell of Y is wide enough to take in part of the neighbours' states, so its weight in the filled states and at the Fermi level can be too high.", "These states are calculated without spin–orbit coupling, which would split Au 5d.", "The remaining notes are on the crystal's structure and ground state.", "r²SCAN puts the magnetic metals Cr, Fe and Co too low in energy beside many of their compounds, so one that has been made can seem unstable, most of all where that element is among its competing phases.", "r²SCAN can give a metal moments that are too large, or that the real one lacks, and can choose the wrong order."], "caution": "The crystal's structure or ground state is in some doubt; see the notes after the results.", "values": {"filled_shells": {"Y 4d": {"electrons_per_atom": 2.1, "centre_eV": -1.3, "lower_mark_eV": -4.1, "upper_mark_eV": -0.2}, "Co 3d": {"electrons_per_atom": 7.8, "centre_eV": -1.91, "lower_mark_eV": -2.9, "upper_mark_eV": -0.9}, "Au 5d": {"electrons_per_atom": 9.5, "centre_eV": -5.01, "lower_mark_eV": -5.2, "upper_mark_eV": -4.8}}, "states_at_the_fermi_level_per_eV_per_atom": 0.68, "mean_states_per_eV_per_atom_in_ranges_from_the_fermi_level": {"−1.5 to 0 eV": 1.03, "−0.3 to 0 eV": 0.86, "0 to 0.3 eV": 0.62, "0 to 1.5 eV": 1.02}, "shares_at_the_fermi_level_percent": {"Y 4d": 74, "Co 3d": 4, "Au 5d": 2, "the rest": 21}, "states_at_the_fermi_level_per_eV_per_atom_of_its_element": {"Y 4d": 0.69, "Co 3d": 0.27, "Au 5d": 0.061}}, "structure": {"cell": {"a": 17.503, "b": 5.155, "c": 6.79, "beta": 106.5}, "sites": [["Y", "4i", 0.09, 0, 0.4396], ["Y", "4i", 0.1617, 0, 0.9671], ["Y", "4i", 0.2997, 0, 0.6886], ["Y", "4i", 0.47, 0, 0.2101], ["Co", "2a", 0, 0, 0], ["Au", "4i", 0.3129, 0, 0.2798]], "relaxed_in": "r²SCAN", "starting_structure": "a guess, made by putting other elements into a known structure and scaling its cell"}, "ground_state": {"method": "r²SCAN", "program": "our DFT code", "energy_above_hull_meV_per_atom": 41, "magnetic_order": "antiferromagnetic", "kind_of_order_is_decided_in_this_method": false}, "notes_on_the_results": {"notes": ["Within 1.5 eV of the Fermi level the density of states, per eV and atom and averaged over about 0.1 eV, is highest (1.59) at the upper end of that range. Within 1.5 eV of the Fermi level it is lowest (0.49) at +0.35 eV.", "The remaining notes are on the crystal's structure and ground state.", "The magnetic order is undecided, since the lowest states are too close to rank with confidence."]}, "run_times": {"this_property": ["Our DFT code, r²SCAN single point with density of states (22 atoms, 126 k-points, 520-point k-mesh for the density of states, spin-polarised): 15 min on 16 vCPUs (AMD EPYC)."]}}